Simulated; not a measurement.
{"formula": "Cr3Te2S2", "space_group": "C2/m", "property": "magnetocrystalline anisotropy and orbital moments", "method": {"name": "r²SCAN with spin–orbit coupling, in the projected form, by second variation, summed by tetrahedra, without the spins' canting", "program": "dft", "known_error": "On 20 ferromagnetic metals in our tests, given their measured structures and orders, it had the measured easy direction for 16 and the anisotropy constant within a factor of two for 10, but another order can reverse its sign. r²SCAN has no unique form for spins that can tilt. On 60 random magnets with small cells, in the DFT code but with smearing, older PAW data and coarser k-meshes, the spin–orbit part in its multicollinear form, which we trust less, differed from the projected form's by a median of 21%, and had the other sign for 6."}, "notes": ["These values belong to the calculated collinear order, which may well not be the real one, and another order would have others.", "The anisotropy field is 2K/M, the magnetic hardness is √(K/μ₀M²), and the bound on the energy product is for a coercivity as large as that field.", "The anisotropy is for 0 K, and includes the dipolar energy. We haven't tested the orbital moments against measurements.", "An element's sites are numbered as they come in the structure.", "The remaining notes are on the crystal's structure and ground state.", "Without a U, r²SCAN can turn an insulating sulfide or selenide with moments into a metal, as r²SCAN did GaV₄S₈ in our tests, though most such metals had no gap in HSE06 either.", "r²SCAN can give a metal moments that are too large, or that the real one lacks, and can choose the wrong order.", "r²SCAN's large moments on Cr made several metals' volumes over 5% too large in our tests."], "structure": {"cell": {"a": 13.223, "b": 3.803, "c": 6.497, "beta": 112.6}, "sites": [["Cr", "2a", 0, 0, 0], ["Cr", "4i", 0.2627, 0, 0.2233], ["Te", "4i", 0.3734, 0, 0.6893], ["S", "4i", 0.1394, 0, 0.8411]], "relaxed_in": "r²SCAN", "starting_structure": "a calculated one from the Alexandria database"}, "values": {"anisotropy_constant_MJ_per_m3": 0.14, "anisotropy_energy_meV_per_magnetic_atom": 0.044, "easy_axis": "[−0.04 0 1]", "hard_axis": "[1 0 0.91]", "direction_is_clear_of_the_k_point_error": true, "anisotropy_field_T": 0.45, "magnetic_hardness_parameter": 0.54, "bound_on_the_energy_product_kJ_per_m3": 119, "spin_magnetisation_T": 0.77, "orbital_moments_μB": {"spins along [−0.04 0 1]": {"Cr1": 0.024, "Te": 0.025}, "spins along b": {"Cr1": -0.001, "Te": 0.024}}}, "ground_state": {"method": "r²SCAN", "program": "dft", "energy_above_hull_meV_per_atom": 14, "magnetic_order": "ferromagnetic"}, "notes_on_the_results": {"notes": ["Spin–orbit coupling is added to the collinear state by second variation. In r²SCAN the spin moments within atomic spheres are Cr1 3.27, Cr2 3.04, Te −0.17, S −0.11 μB.", "The easiest direction is [−0.04 0 1]. Spins along b cost 0.044 meV per magnetic atom more, and along [1 0 0.91], the hardest, 0.162. The barrier between the first two is K = 0.139 MJ/m³, to within about 0.018 from the k-points and how they are summed.", "In meV per magnetic atom, the energy along b less that along [−0.04 0 1] is made of +0.053 from spin–orbit coupling in second variation with smearing, +0.001 from removing the smearing and −0.010 from the dipolar fields between the atoms (without a sample's shape). Half the change in each element's spin–orbit energy is Cr −0.025, Te +0.090, S −0.009. That splits what two elements cause together equally between them, and would add up to the first part if second order were exact.", "Orbital moments are means over a site's atoms, projected on orthogonalised (Löwdin) atomic orbitals, in second variation, and positive where parallel to the atom's spin.", "The dipolar part is summed over the spin density of the run without spin–orbit coupling. It leaves out each atom's field on itself, taking an atom to be all the points that lie nearest to it. With touching spheres as the atoms, it would be −0.011 meV per magnetic atom, in place of −0.010.", "In its projected form, r²SCAN sees the spin density only along the direction that is being tested, so a tilt of the spins away from that direction has no exchange field. Symmetry lets the spins cant when they lie along some of these directions. The projected form leaves out the energy of that canting, which can exceed the whole anisotropy, and reverse its sign.", "The finest k-mesh has 2,304 points. The directions' energies are summed on it by tetrahedra, which have no smearing but converge more slowly with the k-mesh. The density, the spin and orbital moments and the elements' shares have a Gaussian smearing of 0.1 eV. The PAW data and the cutoff, of 528 eV, are the defaults of the DFT code."]}, "run_times": {"this_property": ["r²SCAN single point (7 atoms, 288 k-points, spin-polarised): 21 s on 4 vCPUs (Intel Xeon).", "NumPy and SciPy, dipolar sum over the spin density: 3 s on 4 vCPUs (Intel Xeon).", "r²SCAN single point with force-theorem magnetic anisotropy, continued from the converged state (7 atoms, 288 k-points, 2,304-point k-mesh for the non-self-consistent bands, spin-polarised): 3.8 min on 4 vCPUs (Intel Xeon).", "Together these used 17 vCPU-minutes."]}}